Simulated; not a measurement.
{"formula": "TlSmS2", "space_group": "R-3m", "property": "Seebeck coefficient against doping and temperature", "of": {"carriers": "electrons"}, "method": {"name": "Boltzmann equation at a constant relaxation time, on HSE06's bands without spin–orbit coupling, as our own script fitted them to its levels and r²SCAN's", "program": "Our DFT code and BoltzTraP2 26.3.1", "known_error": "In our only tests with gaps over 1 eV in r²SCAN, on three oxides and TiCoSb, whose gaps reach 2.2 eV, it fell short of all 14 measured coefficients, typically by a third. Those tests were with spin–orbit coupling."}, "notes": ["BoltzTraP2 interpolated the bands from 428 k-points that symmetry leaves distinct, and misses further points near the edges by about 1 meV.", "Each mass is that of one parabolic band with as many electrons and the same conductivity or Seebeck coefficient.", "The values without an axis are for grains of all orientations side by side.", "While one sign of carrier conducts, the coefficient depends on how the relaxation time changes with energy, and not on its length. The second set of values has scattering in proportion to the density of states, which in doped crystals missed measurements by more, nearly always falling short, and sometimes had the wrong sign.", "Doping only moves the Fermi level in the static crystal's bands, which is crude at 10²¹ per cm³. Phonon drag and polarons are left out, and whether the crystal can be so doped or so heated isn't calculated.", "The remaining notes are on the crystal's structure and ground state.", "Sm is calculated as trivalent, with its 4f electrons held in the core, so their moment and levels are left out. Its PAW file is pslibrary's, regenerated with an added f projector that was set by agreement with VASP.", "Sm's empty 4f level may really lie below the conduction band, and narrow the gap.", "The gap in r²SCAN+rVV10 is typically 20 to 30% too narrow, by our tests.", "The ground state's values with spin–orbit coupling are our DFT code's without it, plus the changes that VASP finds in r²SCAN, since our DFT code can't add it with our PAW files that hold 4f electrons in the core."], "caution": "Some of these results are doubtful; see the notes after them.", "values": {"net_doping_per_cm3": [1e+18, 1e+19, 1e+20, 1e+21], "seebeck_coefficient_microvolt_per_K": {"300 K": [-640, -442, -249, -83], "600 K": [-725, -527, -330, -146], "900 K": [-776, -577, -380, -190]}, "seebeck_coefficient_with_scattering_by_density_of_states_microvolt_per_K": {"300 K": [-589, -391, -204, -62], "600 K": [-681, -483, -288, -110], "900 K": [-730, -532, -335, -148]}, "seebeck_coefficient_by_axis_microvolt_per_K": {"a": {"300 K": [-642, -445, -251, -83], "600 K": [-725, -526, -329, -143], "900 K": [-772, -574, -376, -186]}, "c": {"300 K": [-603, -405, -210, -88], "600 K": [-741, -543, -351, -211], "900 K": [-836, -638, -442, -262]}}, "conductivity_over_relaxation_time_1e18_per_ohm_m_s": {"300 K": [0.034, 0.34, 3.4, 33], "600 K": [0.033, 0.33, 3.3, 31], "900 K": [0.031, 0.31, 3.1, 30]}, "conductivity_over_relaxation_time_by_axis_1e18_per_ohm_m_s": {"a": {"300 K": [0.049, 0.49, 4.9, 47], "600 K": [0.047, 0.47, 4.7, 45], "900 K": [0.044, 0.44, 4.4, 42]}, "c": {"300 K": [0.0053, 0.053, 0.5, 3.0], "600 K": [0.0043, 0.043, 0.43, 4.2], "900 K": [0.005, 0.05, 0.5, 5.5]}}, "fermi_level_above_the_conduction_band_bottom_eV": {"300 K": [-0.13, -0.07, 0.0, 0.11], "600 K": [-0.31, -0.19, -0.07, 0.09], "900 K": [-0.51, -0.33, -0.15, 0.06]}, "conductivity_mass_in_electron_masses": {"300 K": [0.83, 0.83, 0.83, 0.86], "600 K": [0.86, 0.86, 0.86, 0.9], "900 K": [0.9, 0.9, 0.91, 0.93]}, "seebeck_mass_in_electron_masses": {"300 K": [3.1, 3.1, 3.1, 2.9], "600 K": [3.0, 3.0, 3.0, 2.9], "900 K": [3.0, 3.0, 3.0, 2.9]}, "highest_power_factor_over_relaxation_time_1e10_W_per_m_K2_s": {"300 K": 28, "600 K": 67, "900 K": 110}, "doping_at_that_power_factor_per_cm3": {"300 K": 4e+20, "600 K": 1e+21, "900 K": 1e+21}, "seebeck_coefficient_at_that_power_factor_microvolt_per_K": {"300 K": -146, "600 K": -149, "900 K": -190}, "gap_of_these_bands_eV": 2.19}, "structure": {"cell": {"a": 4.081, "c": 22.326}, "sites": [["Tl", "3a", 0, 0, 0], ["Sm", "3b", 0, 0, 0.5], ["S", "6c", 0, 0, 0.2349]], "relaxed_in": "r²SCAN+rVV10", "starting_structure": "a calculated one from the Materials Project"}, "ground_state": {"method": "r²SCAN+rVV10", "program": "our DFT code", "energy_above_hull_meV_per_atom": 0, "magnetic_order_without_4f_moments": "none"}, "notes_on_the_results": {"notes": ["The bands are r²SCAN's, corrected by a fit to HSE06's own levels at 56 k-points. Near the edges the fit misses a point that is left out of it by about 2 meV, on average.", "The bands have a gap of 2.19 eV, against a gap of 1.81 eV in r²SCAN. The 4f electrons of Sm are held in the core. That leaves out their moments, which would scatter the carriers, and their levels, which may lie in the gap and trap them.", "Within 0.3 eV of their bottom, the conduction bands have minima at the zone-boundary point k = (0, 0.5, 1) (3 valleys) and at the zone-boundary point k = (0, 0.5, 1) (3 valleys, 0.17 eV higher). Here k is in the reciprocal axes of the conventional cell. Valleys with a barrier of under 15 meV between them count as one.", "These bands leave out spin–orbit coupling, which our DFT code can't give with the PAW files that we made to hold 4f in the core. It would change the coefficient wherever it splits or moves a band's edge. In VASP's r²SCAN, the bands have a gap of 1.81 eV with it, and a gap of 1.83 eV without.", "The highest power factor is sought among the dopings of 10¹⁷ to 10²¹ per cm³ that give the coefficient the carriers' own sign, and leave the Fermi level within 0.5 eV of the gap. At 900 K it is still rising at one of those limits."]}, "run_times": {"this_property": ["Our DFT code, r²SCAN single point, 2 runs (4 atoms): 6 s (100 k-points) and 8 s (392 k-points) on 4 vCPUs (AMD EPYC).", "Our DFT code, r²SCAN single point with band energies, 8 runs (4 atoms, 100 k-points): from 4 s (bands at 8 k-points) to 14 s (bands at 257 k-points) on 4 vCPUs (AMD EPYC), summing to 55 s.", "Gaussian-process model of a hybrid's correction to the bands, 3 runs: 1 to 2 s each on 4 vCPUs (AMD EPYC), summing to 5 s.", "Our DFT code, HSE06 single point with band energies, 2 runs (4 atoms, 49 k-points, light settings): 69 s (bands at 20 k-points) and 83 s (bands at 28 k-points) on 16 vCPUs (AMD EPYC).", "BoltzTraP2, band interpolation and Boltzmann transport (4 atoms, 4 bands, 428 irreducible k-points): 7 s on 4 vCPUs (AMD EPYC).", "BoltzTraP2, band interpolation and search for valleys (4 atoms, 4 bands, 428 irreducible k-points): 5 s on 4 vCPUs (AMD EPYC).", "Together these used 46 vCPU-minutes."]}}